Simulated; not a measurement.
{"material": "amorphous As₁₉Ge₉Te₅₄Se₁₈", "family": "selector and phase-change alloys", "design": {"base": "Te", "second": "As", "second_percent": 19, "third": "Ge", "third_percent": 9, "fourth": "Se", "fourth_percent": 18}, "nominal_atomic_percent": {"As": 19.0, "Ge": 9.0, "Se": 18.0, "Te": 54.0}, "method": "One cell of this glass, which learned potentials quenched from the melt and DFT then relaxed. One cell's values scatter about the glass's. The melts were cooled under a load, which was chosen to bring six trial glasses near their measured densities. So fast a quench leaves more disorder than a real glass has, and the composition may really crystallise or unmix. VASP then calculated the cells in r²SCAN+rVV10 at one k-point, without spin. A cell counts as relaxed if no force is over 0.15 eV/Å. A learned potential proposes how the ions follow a strain or a field, and directions in which it slides are pinned. That can leave one cell's modulus a fifth too high. The moduli are Voigt's averages, an upper bound. Neighbours are counted within 0.4 Å of the sum of their covalent radii but not across four-membered rings, and their means are over the atoms. The mean bond length averages each kind of bond's median. The formation energy is from the elements' crystals and molecules, whose runs had their own cutoff and k-meshes, with no correction. The electrons' responses are plain r²SCAN's. The spectrum is of independent electrons on a finer mesh, with the empty bands raised by HSE06's shift. Tauc's line is fitted where α is 100,000 to 400,000 per cm. The index is at 1550 nm, from that spectrum alone. The index leaves out the defects' absorption, below the Tauc gap or under 0.25 eV in r²SCAN. A nearly gapless cell's index can be a fifth from the others'.", "check_against_measurements": {"summary": "Against measurements on chalcogenide films and glasses, this method's mean error, and its root-mean-square error in a change, were: density 3% low and 4% (32 cases, and 1 with no value); Young's modulus 14% low and 20% (32 cases); index 7% high and 11% (18 cases); dielectric constant κ 4% high and 24% (8 cases, and 2 with no value); Tauc gap 22% low and 29% (27 cases). Over amorphous materials of all sorts, they were 1% high and 2% for 50 bond lengths, and 1% high and 13% for 53 coordination numbers. Between like materials the Tauc gap did no better than predicting no change. There were too few cases to judge dielectric constant κ. No formation energy or thermal conductivity was compared.", "properties": {"density": {"bar": "met", "least_change_taken_as_resolved": "10%"}, "Young's modulus": {"bar": "missed, with an error in a change of 20%, against a bar of 13% and 44% for predicting no change", "least_change_taken_as_resolved": "22%"}, "refractive index": {"bar": "missed, with an error in a change of 11%, against a bar of 3.5% and 22% for predicting no change", "least_change_taken_as_resolved": "13%"}, "mean bond length": {"bar": "missed, with an error in a change of 2.7% among films, against a bar of 2% and 22% for predicting no change", "least_change_taken_as_resolved": "4%"}, "mean coordination number": {"bar": "missed, with an error in a change of 13% (15% among films), against a bar of 10% and 69% for predicting no change", "least_change_taken_as_resolved": "17%"}}, "failed": {"Tauc gap, between like materials": "an error in a change of 29%, against a bar of 9% and 24% for predicting no change"}}, "atoms_in_the_cell": {"As": 20, "Ge": 9, "Se": 18, "Te": 55}, "density_g_per_cm3": 5.281, "youngs_modulus_gpa": 20.182, "mean_coordination": 2.471, "mean_bond_length_angstrom": 2.629, "formation_energy_ev_per_atom": 0.044, "refractive_index": 4.078, "tauc_gap_ev": 0.862, "bulk_modulus_gpa": 15.97, "shear_modulus_gpa": 7.826, "hse06_gap_between_levels_at_gamma_ev": 0.256, "failures": ["It gave no response to a field. Its gap in r²SCAN is under 0.25 eV, which is too narrow for a finite field."], "structure_from_the_learned_potential": {"cubic_cell_side_angstrom": 14.915, "positions_angstrom": {"As": [[13.931, 8.234, 2.601], [14.133, 1.455, 14.623], [7.476, 12.297, 1.285], [1.809, 5.149, 14.491], [2.5, 0.442, 8.553], [10.89, 9.126, 12.571], [7.187, 12.63, 12.499], [3.919, 4.106, 0.41], [3.141, 6.627, 8.321], [7.007, 5.554, 8.72], [14.239, 9.481, 13.959], [2.125, 1.109, 2.041], [8.473, 1.94, 10.728], [3.619, 13.372, 7.535], [8.221, 9.496, 7.84], [13.282, 11.655, 4.613], [3.337, 10.066, 9.42], [9.532, 13.149, 2.39], [9.234, 7.914, 11.207], [7.143, 3.434, 14.163]], "Ge": [[8.477, 11.022, 9.797], [8.142, 5.716, 14.035], [5.191, 8.549, 3.869], [7.642, 4.095, 5.598], [9.428, 5.648, 8.075], [11.873, 3.047, 7.403], [1.635, 12.708, 11.808], [13.815, 12.992, 13.424], [2.249, 7.627, 2.141]], "Se": [[6.654, 10.609, 11.303], [8.713, 11.755, 14.223], [2.21, 7.513, 14.699], [1.636, 8.35, 9.111], [9.825, 14.915, 10.338], [9.479, 5.676, 12.018], [14.264, 12.631, 11.113], [13.349, 1.529, 8.586], [4.297, 6.615, 2.77], [12.36, 14.841, 13.938], [12.606, 11.212, 14.406], [6.024, 5.539, 6.54], [10.662, 3.974, 9.237], [13.749, 9.706, 7.695], [2.19, 9.994, 2.558], [1.961, 11.851, 8.439], [9.66, 5.41, 5.718], [0.44, 6.302, 2.97]], "Te": [[2.319, 6.481, 5.861], [12.345, 1.258, 10.936], [1.287, 3.554, 6.176], [9.089, 11.722, 4.535], [3.824, 8.994, 6.028], [1.747, 4.398, 9.135], [4.033, 14.391, 2.998], [6.826, 13.406, 5.058], [13.293, 8.475, 11.642], [2.52, 13.149, 5.072], [3.844, 2.365, 5.792], [6.277, 11.368, 7.24], [2.198, 5.945, 11.972], [4.935, 6.567, 11.92], [5.53, 3.489, 12.018], [8.191, 0.333, 3.187], [2.969, 14.807, 11.064], [14.764, 12.606, 2.563], [14.004, 1.223, 4.747], [6.36, 14.632, 0.581], [8.177, 9.062, 1.47], [13.033, 14.721, 2.542], [9.284, 3.286, 2.008], [6.218, 0.756, 11.354], [3.121, 1.715, 14.561], [2.79, 3.58, 2.79], [6.781, 3.638, 3.187], [14.051, 5.369, 9.376], [8.037, 1.937, 7.017], [12.952, 7.547, 0.235], [13.143, 3.766, 3.234], [13.805, 5.323, 12.273], [4.938, 12.777, 13.857], [8.063, 13.279, 8.602], [6.532, 7.747, 14.369], [12.177, 13.558, 7.866], [14.719, 2.562, 12.184], [10.679, 11.324, 11.168], [13.309, 4.938, 6.302], [4.619, 2.03, 8.452], [11.586, 10.96, 7.078], [2.845, 10.424, 11.993], [12.506, 3.363, 0.501], [1.317, 13.233, 14.38], [9.306, 2.286, 13.232], [0.081, 9.847, 5.403], [7.684, 7.856, 3.913], [10.663, 7.774, 8.968], [4.71, 10.421, 2.094], [10.45, 1.598, 5.731], [11.435, 10.25, 3.011], [9.777, 5.867, 1.169], [6.44, 8.068, 9.169], [14.605, 13.751, 6.46], [11.826, 7.733, 4.089]]}}, "structure_relaxed_by_dft": {"cubic_cell_side_angstrom": 14.933, "positions_angstrom": {"As": [[13.864, 8.202, 2.571], [14.036, 1.393, 14.838], [7.551, 12.352, 1.276], [1.857, 5.073, 14.453], [2.538, 0.577, 8.376], [10.895, 9.19, 12.542], [7.271, 12.67, 12.54], [3.899, 3.994, 0.51], [3.34, 6.986, 7.919], [7.074, 5.598, 8.881], [14.282, 9.367, 13.942], [2.163, 0.834, 1.857], [8.48, 1.8, 10.756], [3.756, 13.497, 7.541], [8.312, 9.601, 7.742], [13.149, 11.725, 4.536], [3.506, 10.274, 9.404], [9.69, 13.065, 2.405], [9.208, 7.974, 11.154], [7.142, 3.401, 14.128]], "Ge": [[8.582, 11.114, 9.753], [8.094, 5.717, 13.988], [5.076, 8.36, 3.988], [7.586, 4.054, 5.689], [9.46, 5.619, 8.117], [11.918, 3.047, 7.463], [1.65, 12.88, 11.776], [13.863, 12.933, 13.5], [2.206, 7.552, 2.182]], "Se": [[6.705, 10.727, 11.22], [8.71, 11.609, 14.254], [2.227, 7.443, 14.754], [1.936, 8.434, 9.29], [9.886, 14.806, 10.383], [9.483, 5.726, 11.99], [14.303, 12.56, 11.181], [13.445, 1.555, 8.653], [4.172, 6.426, 2.917], [12.362, 14.741, 14.049], [12.707, 11.122, 14.487], [5.974, 5.425, 6.753], [10.667, 3.921, 9.292], [13.844, 9.781, 7.663], [2.163, 9.918, 2.573], [2.066, 11.981, 8.394], [9.621, 5.335, 5.75], [0.332, 6.243, 2.91]], "Te": [[1.794, 6.582, 5.881], [12.499, 1.263, 11.012], [1.214, 3.745, 6.487], [9.05, 11.635, 4.531], [3.616, 9.079, 6.083], [1.99, 4.426, 9.313], [4.188, 14.389, 3.027], [7.041, 13.563, 5.036], [13.259, 8.48, 11.605], [2.707, 13.14, 5.084], [3.718, 2.58, 5.695], [6.379, 11.441, 7.169], [2.341, 5.993, 11.95], [5.074, 6.556, 11.87], [5.655, 3.417, 11.899], [8.458, 0.296, 3.15], [2.705, 0.165, 10.983], [14.781, 12.762, 2.598], [14.023, 1.351, 4.815], [6.496, 14.647, 0.428], [7.866, 9.065, 1.677], [13.057, 14.88, 2.546], [9.158, 3.456, 2.134], [6.168, 0.67, 11.253], [3.216, 1.624, 14.48], [2.414, 3.345, 2.637], [6.635, 3.654, 3.311], [14.22, 5.318, 9.462], [8.035, 1.833, 6.986], [12.866, 7.508, 0.191], [12.89, 3.912, 3.313], [13.842, 5.325, 12.243], [5.016, 12.729, 13.907], [8.164, 13.422, 8.615], [6.376, 7.664, 14.443], [12.241, 13.606, 7.855], [14.707, 2.545, 12.347], [10.715, 11.449, 11.232], [13.154, 5.02, 6.269], [4.69, 2.116, 8.308], [11.669, 11.002, 7.036], [2.934, 10.625, 11.958], [12.268, 3.21, 0.576], [1.362, 13.238, 14.386], [9.314, 2.211, 13.249], [0.011, 9.973, 5.278], [7.574, 7.771, 4.135], [10.732, 7.749, 8.99], [4.758, 10.183, 2.13], [10.52, 1.512, 5.791], [11.398, 10.183, 2.995], [9.751, 5.936, 1.1], [6.539, 8.176, 9.087], [14.594, 13.898, 6.345], [11.809, 7.659, 4.079]]}}, "run_times": ["melt and quench on a learned NEP in LAMMPS, and an anneal on PET-MAD-S 1.6, 6 runs (98 to 102 atoms): 616 to 684 s each on 4 vCPUs (Intel Xeon).", "r²SCAN+rVV10 relaxation in VASP, 6 runs (98 to 102 atoms): 634 to 3,331 s each on 16 vCPUs (AMD EPYC, Intel Xeon).", "r²SCAN response to a field in VASP, 2 runs (98 atoms): 3,107 to 3,146 s each on 16 vCPUs (AMD EPYC).", "r²SCAN+rVV10 force constants in VASP, 2 runs (98 atoms): 626 to 929 s each on 16 vCPUs (AMD EPYC, Intel Xeon).", "r²SCAN+rVV10 elastic constants in VASP, 6 runs (98 to 102 atoms): 897 to 3,017 s each on 16 vCPUs (AMD EPYC, Intel Xeon).", "HSE06 levels in VASP, 4 runs (98 to 102 atoms): 290 to 319 s each on 16 vCPUs (AMD EPYC).", "r²SCAN optical spectrum in VASP, 4 runs (98 to 102 atoms): 454 to 986 s each on 16 vCPUs (AMD EPYC, Intel Xeon).", "r²SCAN response to a field in VASP, with no result, 2 runs: 99 to 171 s each on 16 vCPUs (AMD EPYC, Intel Xeon)."]}